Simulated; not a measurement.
{"film": "amorphous Hf₂Si₂O₅N₂", "gas": "NH₃", "bond": "Si–N", "reaction": "Si–N + NH₃ → Si–NH₂ + H–N", "method": "Plane-wave PAW DFT in VASP 6.6.1, at Γ, in fixed periodic cells with one molecule and no spin. The learned potential PET-MAD, with D3(BJ), proposed paths from each bond's roomiest sides, chose the bonds that DFT repeats, and chose the optimiser's steps. r²SCAN+rVV10 converged every minimum and saddle on its own forces at 400 eV, and relaxed down both sides of each saddle. Vibrations, and the energies that an outcome or a doubt quotes, are also at those settings. The other energies are single points at those structures, at 600 eV and with harder PAW datasets for most non-metals, in r²SCAN+rVV10, r²SCAN, rev-vdW-DF2 and PBE0-D3(BJ), of which the last three may prefer other structures. The top and the products were also tried as a triplet and with opposed spins, in r²SCAN+rVV10.", "cells": "The film is modelled by 6 periodic cells, with no surface, which were chosen from 12 for a low energy, a wide gap and few dangling bonds. First the learned potential PET-MAD-S 1.6 quenched them from the melt at a median of about 70 K/ps, with springs to keep hot anions from pairing. r²SCAN, in an earlier build of our DFT code, then aged each by keeping whichever of over 100 local disturbances lowered it, and r²SCAN+rVV10 relaxed it to zero stress. This record uses 3 of them, with their atoms relaxed again in VASP.", "atoms_in_a_cell": {"Hf": 20, "N": 20, "O": 50, "Si": 20}, "check_against_measurements": "These reactions missed our check against the literature, which is thin, and covers only H₂O and H₂ at Si–O, Ge–O, Si–Si and Si–N. With zero-point energies, r²SCAN+rVV10's lowest energies of reaction were 0.5 to 1.6 eV under four measured enthalpies, in silica, a sodium silicate and amorphous silicon, with one sign right. That mean error of 1.1 eV, or 530% of their size, misses both our first mark of 35% and the looser 0.3 eV that replaced it. Looking afterwards, we found each measured value between our lowest and typical ones, so these quickly made cells' most strained bonds are probably weaker than those that such measurements see. Only two of three measured orders were right, as H₂ came out harder to free from silicon than from its nitride. Two barriers met their mark of 25% on average, which says little: H₂'s release from silicon was 36% too high, and SiO₂'s typical barrier for H₂O matched a value that a model only extrapolates from the growth of cracks.", "known_errors": "In 14 such reactions of small molecules, all four functionals put the top too low against CCSD(T), by 0.16 to 0.23 eV on average (12 to 18%). So their agreement doesn't bound the error, and a rate may be 10³ to 10⁴ times too high at 25 °C, though tunnelling would raise the true one. Their energies of reaction were 0.03 to 0.05 eV off (4 to 8%). At 26 bonds in films, none of them a sulphide or selenide, our second DFT code agreed in r²SCAN+rVV10 to about 0.01 eV (1 to 2%). So did a 2×2×2 mesh, but for In₂O₃ and silicon's Si–Si, where it was 0.05 to 0.08 eV higher (3 to 13%). The search can miss the molecule's lowest pose near a bond, which leaves a barrier too low. The rest is by the learned potential. In a cell twice as wide, tops moved by 0.05 eV on average (3%) and products by 0.08 eV (13%), mostly down. The choice of random bonds leaves a typical value unsure by about 0.2 eV (11% of a top, and 27% of an energy of reaction), and a lowest value depends on these cells' few most strained bonds. The search is less sure in a film with a metal. In three of six such cases, twice the effort found a top or products 0.3 to 0.4 eV lower (about half the lowest values' mean size). It moved medians by up to 0.4 eV (45% of their mean size) for H₂O, and by up to 1.9 eV (160%) for HBr in Al₂O₃, so a large molecule's typical values in a dense film mean little.", "definitions": "The molecule H–Y splits across one of the film's bonds M–X, to give M–Y and X–H. Here M is Si, X is N, and Y is the molecule's N. In a silicate X may have no second Si, so that the reaction there cuts no bridge between two Si. Energies over the free gas include the strain of making room in a cell of fixed volume, which a surface would spare, and which can outweigh the bonds' own energies in a dense film or for a large molecule. The molecule reacts alone, inside the film. A second molecule, a surface, a charge or a radical can lower the barrier greatly. Other reactions, as where H goes to an atom that isn't bonded to M, weren't searched, and may be easier or end lower. These products too may lie lower once they have moved further apart. The top is the path's highest saddle, and the barrier counts from the lowest minimum found before it, which is usually the intact molecule near the bond or bound to M. Its way through the film to that minimum isn't included, and may be the slower step. The potential also proposed other forms of the molecule and of the products near the path's two ends, and the ways between those and the path weren't followed. The energy of reaction is that of the products' lowest form found. Where the film relaxed lower once the gas was taken away, energies count from that. Rates are for one bond, by harmonic transition-state theory, with no tunnelling or back reaction. Only the molecule, M, X and X's own H vibrate, none more softly than 60 cm⁻¹. A prefactor goes with the barrier as given, and so holds the zero-point term. The rate at 1 bar is the rate once there times the chance that a molecule is there, in equilibrium with an ideal gas, and free energies have each gas at 1 bar. The film needn't last at these temperatures.", "search": "The cells have 92 such bonds. The potential searched 24 at random, and 24 more whose tops or products were their cell's lowest in a quicker look at the rest. At the random ones it found a saddle at 17, products that didn't last at 4, other bonds reacting too or instead at 2 and the molecule splitting at another bond first at 1. Those counts aren't DFT's.", "summary_eV": {"the lowest top over the free gas": {"r²SCAN+rVV10": -0.18, "r²SCAN": 0.12, "rev-vdW-DF2": -0.01, "PBE0-D3(BJ)": -0.27, "note": "The path's stretches weren't all joined by saddles' own descents, so it may have a further hump."}, "the barrier at the bond with the lowest top": {"r²SCAN+rVV10": 0.41, "r²SCAN": 0.39, "rev-vdW-DF2": 0.38, "PBE0-D3(BJ)": 0.28, "note": "The path's stretches weren't all joined by saddles' own descents, so it may have a further hump."}, "the lowest energy of reaction": {"r²SCAN+rVV10": -1.48, "r²SCAN": -1.17, "rev-vdW-DF2": -1.19, "PBE0-D3(BJ)": -1.54}, "a typical top over the free gas": {"r²SCAN+rVV10": 2.12, "r²SCAN": 2.45, "rev-vdW-DF2": 2.1, "PBE0-D3(BJ)": 2.11, "note": "It's over 3 bonds. M and X stay bonded at 3 of them. A doubt at one of them: The path's own end is only 0.00 eV under its top, so the way on to the products' lowest form may pass higher."}, "a typical barrier": {"r²SCAN+rVV10": 3.11, "r²SCAN": 3.12, "rev-vdW-DF2": 2.96, "PBE0-D3(BJ)": 3.13, "note": "It's over 3 bonds. M and X stay bonded at 3 of them. A doubt at one of them: The path's own end is only 0.00 eV under its top, so the way on to the products' lowest form may pass higher."}, "a typical energy of reaction": {"r²SCAN+rVV10": 1.2, "r²SCAN": 1.53, "rev-vdW-DF2": 1.17, "PBE0-D3(BJ)": 1.18, "note": "It's over 3 bonds. M and X stay bonded at 3 of them."}}, "methods_agree_on": {"the sign of the lowest energy of reaction": true, "the sign of a typical energy of reaction": true, "the order of the bonds' tops": false, "the order of their energies of reaction": false}, "bonds": [{"cell": 2, "atoms_M_and_X": [97, 39], "chosen_for": "being typical", "outcome": "The path has one saddle. The molecule rests on another atom than M, and the barrier includes its move from there, where it may split more easily. The products' lowest form is 0.41 eV under the path's own end. M and X stay bonded in the products.", "over_the_free_gas_and_the_bare_film_eV": {"before the top": {"r²SCAN+rVV10": -1.62, "r²SCAN": -1.32, "rev-vdW-DF2": -1.48, "PBE0-D3(BJ)": -1.64}, "top": {"r²SCAN+rVV10": 2.22, "r²SCAN": 2.56, "rev-vdW-DF2": 2.08, "PBE0-D3(BJ)": 2.26}, "products": {"r²SCAN+rVV10": 1.38, "r²SCAN": 1.73, "rev-vdW-DF2": 1.2, "PBE0-D3(BJ)": 1.41}}, "barrier_eV": {"r²SCAN+rVV10": 3.84, "r²SCAN": 3.88, "rev-vdW-DF2": 3.56, "PBE0-D3(BJ)": 3.9}, "r²SCAN+rVV10": {"zero-point_energies_to_add_eV": {"before the top": 0.11, "top": 0.03, "products": 0.19}, "top's_imaginary_wavenumber_with_the_rest_of_the_film_held_per_cm": 574, "bare_film": {"M's_neighbours_Å": "O 1.63, O 1.68, N 1.69, N 1.72", "X's_neighbours_Å": "Si 1.69, Si 1.76, Si 1.79", "angles_at_X_from_M_degrees": [120, 151], "distances_Å": {"M–X": 1.69}, "Bader_charges": {"M": 3.16, "X": -2.32}, "gap_at_Γ_eV": {"r²SCAN+rVV10": 3.14, "PBE0-D3(BJ)": 4.85}}, "before the top": {"distances_Å": {"M–X": 1.69, "M–Y": 4.74, "Y–H": 1.02, "X–H": 5.03}, "Bader_charges": {"M": 3.16, "X": -2.33, "Y": -1.3, "H": 0.43}, "Y's_neighbours_Å": "H 1.02, H 1.02, H 1.03, Hf 2.39", "other_bonds_changed": {"made": {"Hf–N(Y)": 1}}, "gap_at_Γ_eV": {"r²SCAN+rVV10": 3.14, "PBE0-D3(BJ)": 4.86}}, "top": {"distances_Å": {"M–X": 1.8, "M–Y": 1.89, "Y–H": 1.54, "X–H": 1.14}, "Bader_charges": {"M": 3.13, "X": -2.14, "Y": -1.53, "H": 0.49}, "other_bonds_changed": {"made": {"Hf–O": 1}}, "gap_at_Γ_eV": {"r²SCAN+rVV10": 2.67, "PBE0-D3(BJ)": 4.39}}, "products": {"distances_Å": {"M–X": 1.82, "M–Y": 1.82, "Y–H": 2.72, "X–H": 1.02}, "Bader_charges": {"M": 3.17, "X": -2.02, "Y": -1.72, "H": 0.44}, "Y's_neighbours_Å": "H 1.02, H 1.03, Si 1.82, Si 1.95", "other_bonds_changed": {"made": {"Hf–O": 2, "Si–N(Y)": 1}, "parted": {"Hf–O": 1}}, "gap_at_Γ_eV": {"r²SCAN+rVV10": 3.18, "PBE0-D3(BJ)": 4.92}}, "atoms_about_M_at_the_top_Å": "Si(M) 0.00 0.00 0.00; O 0.76 1.36 -0.72; N 0.27 -1.20 -1.24; N(X) -1.09 -0.89 1.13; O 1.44 0.12 1.13; N(Y) -1.72 0.45 -0.65; H(H) -1.73 -0.84 0.19; H -2.28 1.07 -0.08; H -1.82 0.72 -1.62; Si 0.25 2.77 -0.02; Si 0.34 -0.54 -2.81; N -1.05 2.61 1.02; Si 0.41 -2.88 -0.73; Si -0.98 -2.54 1.75; O -0.97 0.32 -3.23; Si -2.54 -0.58 2.19; N -0.96 -3.39 0.24; O -1.95 0.70 3.00; O 0.28 -2.96 2.67; N -2.30 -2.18 2.79; N -4.11 -0.41 1.56; O -3.70 -3.06 0.07", "rates": {"25 °C": {"log10_prefactor_per_s": 13.5, "log10_rate_once_there_per_s": -51.4, "log10_rate_at_1_bar_per_s": -51.4, "its_range_over_the_methods": [-52.5, -46.7], "free_energy_of_reaction_eV": 2.05}, "400 °C": {"log10_prefactor_per_s": 12.7, "log10_rate_once_there_per_s": -16.0, "log10_rate_at_1_bar_per_s": -16.0, "its_range_over_the_methods": [-16.5, -13.9], "free_energy_of_reaction_eV": 2.76}, "900 °C": {"log10_prefactor_per_s": 12.5, "log10_rate_once_there_per_s": -4.0, "log10_rate_at_1_bar_per_s": -5.0, "its_range_over_the_methods": [-6.4, -4.4], "free_energy_of_reaction_eV": 3.66}}}}, {"cell": 2, "atoms_M_and_X": [109, 38], "chosen_for": "being typical", "outcome": "The path has one saddle. The molecule rests on another atom than M, and the barrier includes its move from there, where it may split more easily. With the rest of the film held, the reacting atoms have no unstable vibration at the top, so their softest stands in for it, and any rate is rougher. The products' lowest form is 1.19 eV under the path's own end. M and X stay bonded in the products.", "over_the_free_gas_and_the_bare_film_eV": {"before the top": {"r²SCAN+rVV10": -1.62, "r²SCAN": -1.32, "rev-vdW-DF2": -1.48, "PBE0-D3(BJ)": -1.64}, "top": {"r²SCAN+rVV10": 2.03, "r²SCAN": 2.33, "rev-vdW-DF2": 2.06, "PBE0-D3(BJ)": 1.98}, "products": {"r²SCAN+rVV10": 0.83, "r²SCAN": 1.15, "rev-vdW-DF2": 0.8, "PBE0-D3(BJ)": 0.82}}, "barrier_eV": {"r²SCAN+rVV10": 3.65, "r²SCAN": 3.65, "rev-vdW-DF2": 3.54, "PBE0-D3(BJ)": 3.62}, "r²SCAN+rVV10": {"zero-point_energies_to_add_eV": {"before the top": 0.11, "top": 0.02, "products": 0.11}, "bare_film": {"M's_neighbours_Å": "O 1.59, O 1.66, N 1.70, N 1.78", "X's_neighbours_Å": "Si 1.70, Si 1.73, Si 1.74", "angles_at_X_from_M_degrees": [122, 123], "distances_Å": {"M–X": 1.7}, "Bader_charges": {"M": 3.18, "X": -2.33}, "gap_at_Γ_eV": {"r²SCAN+rVV10": 3.14, "PBE0-D3(BJ)": 4.85}}, "before the top": {"distances_Å": {"M–X": 1.7, "M–Y": 4.87, "Y–H": 1.03, "X–H": 4.54}, "Bader_charges": {"M": 3.18, "X": -2.33, "Y": -1.3, "H": 0.45}, "Y's_neighbours_Å": "H 1.02, H 1.02, H 1.03, Hf 2.39", "other_bonds_changed": {"made": {"Hf–N(Y)": 1}}, "gap_at_Γ_eV": {"r²SCAN+rVV10": 3.15, "PBE0-D3(BJ)": 4.86}}, "top": {"distances_Å": {"M–X": 1.83, "M–Y": 1.88, "Y–H": 1.64, "X–H": 1.12}, "Bader_charges": {"M": 3.16, "X": -2.14, "Y": -1.51, "H": 0.5}, "gap_at_Γ_eV": {"r²SCAN+rVV10": 2.83, "PBE0-D3(BJ)": 4.57}}, "products": {"distances_Å": {"M–X": 1.87, "M–Y": 1.88, "Y–H": 3.66, "X–H": 1.03}, "Bader_charges": {"M": 3.14, "X": -2.04, "Y": -1.54, "H": 0.48}, "Y's_neighbours_Å": "H 1.02, H 1.02, Si 1.88, Hf 2.41", "other_bonds_changed": {"made": {"Hf–N(Y)": 1}}, "gap_at_Γ_eV": {"r²SCAN+rVV10": 3.23, "PBE0-D3(BJ)": 4.89}}, "atoms_about_M_at_the_top_Å": "Si(M) 0.00 0.00 0.00; O -1.20 0.32 1.06; O 0.11 -1.69 0.49; N(X) 1.58 0.61 0.71; N 0.51 -0.51 -1.71; N(Y) -0.18 1.72 -0.73; H(H) 1.15 1.51 0.21; H -0.73 2.45 -0.29; H -0.04 1.97 -1.71; Si 1.74 1.33 2.35; Si 3.13 0.80 -0.17; N 3.45 -0.34 -1.40; N 3.04 2.48 -0.59; N 1.85 3.00 1.86; O 2.89 0.60 3.20; O 4.26 0.76 0.94; Si 3.05 3.52 0.79", "rates": {"25 °C": {"log10_prefactor_per_s": 13.7, "log10_rate_once_there_per_s": -48.0, "log10_rate_at_1_bar_per_s": -48.0, "its_range_over_the_methods": [-48.0, -46.0], "free_energy_of_reaction_eV": 1.4}, "400 °C": {"log10_prefactor_per_s": 12.9, "log10_rate_once_there_per_s": -14.5, "log10_rate_at_1_bar_per_s": -14.5, "its_range_over_the_methods": [-14.5, -13.6], "free_energy_of_reaction_eV": 2.04}, "900 °C": {"log10_prefactor_per_s": 12.6, "log10_rate_once_there_per_s": -3.0, "log10_rate_at_1_bar_per_s": -4.0, "its_range_over_the_methods": [-5.3, -3.8], "free_energy_of_reaction_eV": 2.85}}}, "doubts": ["Some of these results are doubtful; see the notes after them."], "notes_on_the_results": {"doubts": ["The path's own end is only 0.00 eV under its top, so the way on to the products' lowest form may pass higher."]}}, {"cell": 3, "atoms_M_and_X": [92, 33], "chosen_for": "being typical", "outcome": "The path has one saddle. M and X stay bonded in the products.", "over_the_free_gas_and_the_bare_film_eV": {"before the top": {"r²SCAN+rVV10": 0.26, "r²SCAN": 0.6, "rev-vdW-DF2": 0.37, "PBE0-D3(BJ)": 0.21}, "top": {"r²SCAN+rVV10": 2.1, "r²SCAN": 2.45, "rev-vdW-DF2": 2.16, "PBE0-D3(BJ)": 2.08}, "products": {"r²SCAN+rVV10": 1.38, "r²SCAN": 1.72, "rev-vdW-DF2": 1.5, "PBE0-D3(BJ)": 1.3}}, "barrier_eV": {"r²SCAN+rVV10": 1.84, "r²SCAN": 1.84, "rev-vdW-DF2": 1.8, "PBE0-D3(BJ)": 1.87}, "r²SCAN+rVV10": {"zero-point_energies_to_add_eV": {"before the top": 0.17, "top": -0.01, "products": 0.15}, "top's_imaginary_wavenumber_with_the_rest_of_the_film_held_per_cm": 1242, "bare_film": {"M's_neighbours_Å": "O 1.59, N 1.72, N 1.72, O 1.73", "X's_neighbours_Å": "Si 1.72, Si 1.72, Si 1.75", "angles_at_X_from_M_degrees": [109, 128], "distances_Å": {"M–X": 1.72}, "Bader_charges": {"M": 3.15, "X": -2.31}, "gap_at_Γ_eV": {"r²SCAN+rVV10": 3.23, "PBE0-D3(BJ)": 4.96}}, "before the top": {"distances_Å": {"M–X": 1.76, "M–Y": 1.93, "Y–H": 1.02, "X–H": 2.73}, "Bader_charges": {"M": 3.15, "X": -2.3, "Y": -1.44, "H": 0.48}, "Y's_neighbours_Å": "H 1.02, H 1.03, H 1.03, Si 1.93", "gap_at_Γ_eV": {"r²SCAN+rVV10": 3.33, "PBE0-D3(BJ)": 5.07}}, "top": {"distances_Å": {"M–X": 1.85, "M–Y": 1.91, "Y–H": 1.43, "X–H": 1.25}, "Bader_charges": {"M": 3.16, "X": -2.15, "Y": -1.48, "H": 0.45}, "other_bonds_changed": {"made": {"Hf–N(Y)": 1}}, "gap_at_Γ_eV": {"r²SCAN+rVV10": 3.37, "PBE0-D3(BJ)": 5.09}}, "products": {"distances_Å": {"M–X": 1.86, "M–Y": 1.83, "Y–H": 2.34, "X–H": 1.04}, "Bader_charges": {"M": 3.16, "X": -2.05, "Y": -1.54, "H": 0.47}, "Y's_neighbours_Å": "H 1.02, H 1.02, Si 1.83, Hf 2.33", "other_bonds_changed": {"made": {"Hf–N(Y)": 1}}, "gap_at_Γ_eV": {"r²SCAN+rVV10": 3.35, "PBE0-D3(BJ)": 5.07}}, "atoms_about_M_at_the_top_Å": "Si(M) 0.00 0.00 0.00; O -0.81 -0.77 -1.15; N 0.95 1.46 0.29; O -1.36 0.87 0.80; H(H) 1.31 -1.12 0.59; N(X) 0.31 -1.23 1.34; N(Y) 1.64 -0.66 -0.72; H 1.63 -1.47 -1.34; H 2.61 -0.44 -0.52; O 0.11 1.16 -2.68; Si -2.54 -0.03 1.45; Si 0.60 -0.40 2.88; Hf 1.71 1.80 -1.75; O -2.42 -1.56 1.01; O 0.36 1.24 2.90; Si 0.64 -3.01 1.27; O 2.24 -0.39 2.73; O 0.00 -3.78 -0.04; O 2.27 -3.09 1.16; O 3.10 0.71 -2.63; N -0.30 -1.02 4.24; O 3.69 -2.32 -0.81; O 0.29 -3.63 2.70", "rates": {"25 °C": {"log10_prefactor_per_s": 15.6, "log10_rate_once_there_per_s": -15.5, "log10_rate_at_1_bar_per_s": -30.5, "its_range_over_the_methods": [-36.4, -30.2], "free_energy_of_reaction_eV": 2.01}, "400 °C": {"log10_prefactor_per_s": 14.2, "log10_rate_once_there_per_s": 0.4, "log10_rate_at_1_bar_per_s": -11.0, "its_range_over_the_methods": [-13.6, -10.9], "free_energy_of_reaction_eV": 2.68}, "900 °C": {"log10_prefactor_per_s": 13.9, "log10_rate_once_there_per_s": 6.0, "log10_rate_at_1_bar_per_s": -4.2, "its_range_over_the_methods": [-5.7, -4.1], "free_energy_of_reaction_eV": 3.53}}}}, {"cell": 3, "atoms_M_and_X": [104, 29], "chosen_for": "a low top", "outcome": "The path has 2 saddles. The barrier counts from another minimum of the molecule's, which lies 0.30 eV under the path's start. The molecule rests on another atom than M, and the barrier includes its move from there, where it may split more easily. With the rest of the film held, the reacting atoms have no unstable vibration at the top, so their softest stands in for it, and any rate is rougher.", "over_the_free_gas_and_the_bare_film_eV": {"before the top": {"r²SCAN+rVV10": -0.6, "r²SCAN": -0.27, "rev-vdW-DF2": -0.4, "PBE0-D3(BJ)": -0.55}, "top": {"r²SCAN+rVV10": -0.18, "r²SCAN": 0.12, "rev-vdW-DF2": -0.01, "PBE0-D3(BJ)": -0.27}, "products": {"r²SCAN+rVV10": -0.44, "r²SCAN": -0.14, "rev-vdW-DF2": -0.11, "PBE0-D3(BJ)": -0.57}}, "barrier_eV": {"r²SCAN+rVV10": 0.41, "r²SCAN": 0.39, "rev-vdW-DF2": 0.38, "PBE0-D3(BJ)": 0.28}, "r²SCAN+rVV10": {"zero-point_energies_to_add_eV": {"before the top": 0.17, "top": 0.15, "products": 0.08}, "each_step's_start,_saddle_and_end_over_the_path's_start,_at_the_search's_settings,_eV": [[0.0, 0.1, -0.07], [-0.33, -0.02, -0.13]], "bare_film": {"M's_neighbours_Å": "O 1.63, O 1.69, N 1.70, N 1.78", "X's_neighbours_Å": "Si 1.78, Hf 2.21, Hf 2.28, Hf 2.31", "angles_at_X_from_M_degrees": [98, 112, 136], "distances_Å": {"M–X": 1.78}, "Bader_charges": {"M": 3.15, "X": -1.98}, "gap_at_Γ_eV": {"r²SCAN+rVV10": 3.23, "PBE0-D3(BJ)": 4.96}}, "before the top": {"distances_Å": {"M–X": 1.77, "M–Y": 3.51, "Y–H": 1.02, "X–H": 3.48}, "Bader_charges": {"M": 3.15, "X": -1.99, "Y": -1.24, "H": 0.44}, "Y's_neighbours_Å": "H 1.02, H 1.02, H 1.02, Hf 2.29", "other_bonds_changed": {"made": {"Hf–N(Y)": 1}}, "gap_at_Γ_eV": {"r²SCAN+rVV10": 3.2, "PBE0-D3(BJ)": 4.93}}, "top": {"distances_Å": {"M–X": 1.99, "M–Y": 1.88, "Y–H": 1.02, "X–H": 2.62}, "Bader_charges": {"M": 3.15, "X": -1.88, "Y": -1.45, "H": 0.5}, "gap_at_Γ_eV": {"r²SCAN+rVV10": 3.27, "PBE0-D3(BJ)": 5.0}}, "products": {"distances_Å": {"M–X": 3.27, "M–Y": 1.7, "Y–H": 1.66, "X–H": 1.07}, "Bader_charges": {"M": 3.18, "X": -1.68, "Y": -1.67, "H": 0.45}, "Y's_neighbours_Å": "H 1.02, H 1.02, Si 1.70", "other_bonds_changed": {"made": {"Hf–O": 1}, "parted": {"Hf–O": 1}}, "gap_at_Γ_eV": {"r²SCAN+rVV10": 3.38, "PBE0-D3(BJ)": 5.1}}, "atoms_about_M_at_the_top_Å": "Si(M) 0.00 0.00 0.00; O -0.22 1.57 0.49; N -1.49 -0.53 -0.71; O -0.10 -0.48 1.68; N(Y) 0.91 0.93 -1.37; N(X) 0.97 -1.66 -0.54; H 0.18 1.44 -1.90; H 1.50 1.63 -0.93; H(H) 1.50 0.42 -2.03; Si -0.40 -2.08 2.00; Hf -0.75 -2.81 -0.98; Hf 2.61 -2.12 0.87; O -1.21 1.41 -3.06; O 1.12 -2.69 2.26; O 2.78 -0.31 -2.74; Hf 2.25 -2.13 -2.41; O 3.79 -2.23 -0.88; O 3.11 2.26 -2.68; Si 3.52 0.92 -3.47", "rates": {"25 °C": {"log10_prefactor_per_s": 13.1, "log10_rate_once_there_per_s": 6.1, "log10_rate_at_1_bar_per_s": 5.4, "its_range_over_the_methods": [0.3, 6.9], "free_energy_of_reaction_eV": 0.11}, "400 °C": {"log10_prefactor_per_s": 12.9, "log10_rate_once_there_per_s": 9.8, "log10_rate_at_1_bar_per_s": 4.8, "its_range_over_the_methods": [2.5, 5.4], "free_energy_of_reaction_eV": 0.74}, "900 °C": {"log10_prefactor_per_s": 12.9, "log10_rate_once_there_per_s": 11.1, "log10_rate_at_1_bar_per_s": 4.7, "its_range_over_the_methods": [3.4, 5.1], "free_energy_of_reaction_eV": 1.54}}}, "doubts": ["Some of these results are doubtful; see the notes after them."], "notes_on_the_results": {"doubts": ["The path's stretches weren't all joined by saddles' own descents, so it may have a further hump."]}}, {"cell": 3, "atoms_M_and_X": [109, 40], "chosen_for": "a low top and low products", "outcome": "The path has one saddle. With the rest of the film held, the reacting atoms have no unstable vibration at the top, so their softest stands in for it, and any rate is rougher. The products' lowest form is 0.17 eV under the path's own end.", "over_the_free_gas_and_the_bare_film_eV": {"before the top": {"r²SCAN+rVV10": -0.17, "r²SCAN": 0.15, "rev-vdW-DF2": 0.0, "PBE0-D3(BJ)": -0.24}, "top": {"r²SCAN+rVV10": 0.09, "r²SCAN": 0.4, "rev-vdW-DF2": 0.26, "PBE0-D3(BJ)": 0.0}, "products": {"r²SCAN+rVV10": -1.48, "r²SCAN": -1.17, "rev-vdW-DF2": -1.19, "PBE0-D3(BJ)": -1.54}}, "barrier_eV": {"r²SCAN+rVV10": 0.25, "r²SCAN": 0.25, "rev-vdW-DF2": 0.26, "PBE0-D3(BJ)": 0.25}, "r²SCAN+rVV10": {"zero-point_energies_to_add_eV": {"before the top": 0.18, "top": 0.16, "products": 0.13}, "bare_film": {"M's_neighbours_Å": "O 1.62, O 1.64, O 1.64, N 1.78", "X's_neighbours_Å": "Si 1.73, Si 1.75, Si 1.78", "angles_at_X_from_M_degrees": [116, 120], "distances_Å": {"M–X": 1.78}, "Bader_charges": {"M": 3.21, "X": -2.3}, "gap_at_Γ_eV": {"r²SCAN+rVV10": 3.23, "PBE0-D3(BJ)": 4.96}}, "before the top": {"distances_Å": {"M–X": 1.92, "M–Y": 1.87, "Y–H": 1.03, "X–H": 2.47}, "Bader_charges": {"M": 3.21, "X": -2.28, "Y": -1.38, "H": 0.44}, "Y's_neighbours_Å": "H 1.02, H 1.02, H 1.03, Si 1.87", "gap_at_Γ_eV": {"r²SCAN+rVV10": 3.26, "PBE0-D3(BJ)": 4.99}}, "top": {"distances_Å": {"M–X": 2.53, "M–Y": 1.81, "Y–H": 1.03, "X–H": 2.28}, "Bader_charges": {"M": 3.18, "X": -2.21, "Y": -1.48, "H": 0.48}, "gap_at_Γ_eV": {"r²SCAN+rVV10": 3.23, "PBE0-D3(BJ)": 4.97}}, "products": {"distances_Å": {"M–X": 3.54, "M–Y": 1.68, "Y–H": 2.75, "X–H": 1.02}, "Bader_charges": {"M": 3.22, "X": -2.01, "Y": -1.69, "H": 0.47}, "Y's_neighbours_Å": "H 1.01, H 1.02, Si 1.68", "other_bonds_changed": {"made": {"Hf–O": 1}, "parted": {"Hf–O": 1}}, "gap_at_Γ_eV": {"r²SCAN+rVV10": 3.33, "PBE0-D3(BJ)": 5.07}}, "atoms_about_M_at_the_top_Å": "Si(M) 0.00 0.00 0.00; O -1.04 0.54 1.14; O -0.74 -1.23 -0.80; O 0.04 1.23 -1.09; N(Y) 0.91 -1.13 1.08; H(H) 1.60 -1.63 0.50; H 0.29 -1.78 1.57; H 1.52 -0.74 1.82; N(X) 2.50 0.36 -0.13; O 1.47 1.75 1.92; Si -2.05 1.88 1.12; Si 2.83 1.07 1.33; Si 3.20 0.94 -1.49; O 2.57 -2.25 -1.66; N -0.19 -3.85 0.10; N 2.71 0.14 -2.94; N 3.19 0.08 2.65; O 0.69 -3.15 2.69; O 3.06 2.63 -1.55; Si 0.86 -4.12 1.46; Hf 1.76 -3.98 -1.20; O 3.92 2.34 1.16; N 2.43 -3.99 0.77; O 4.84 0.97 -1.77", "rates": {"25 °C": {"log10_prefactor_per_s": 13.0, "log10_rate_once_there_per_s": 8.8, "log10_rate_at_1_bar_per_s": 0.7, "its_range_over_the_methods": [-4.7, 2.0], "free_energy_of_reaction_eV": -0.88}, "400 °C": {"log10_prefactor_per_s": 12.9, "log10_rate_once_there_per_s": 11.0, "log10_rate_at_1_bar_per_s": 2.6, "its_range_over_the_methods": [0.2, 3.2], "free_energy_of_reaction_eV": -0.24}, "900 °C": {"log10_prefactor_per_s": 12.9, "log10_rate_once_there_per_s": 11.8, "log10_rate_at_1_bar_per_s": 3.3, "its_range_over_the_methods": [2.0, 3.7], "free_energy_of_reaction_eV": 0.56}}}}], "run_times": ["r²SCAN+rVV10 relaxation of the film alone, in VASP, 3 runs (110 atoms): 228 to 423 s each on 16 vCPUs (AMD EPYC, Intel Xeon).", "a search for the reaction's paths with the learned potential PET-MAD and D3(BJ), 3 runs (114 atoms): 6,113 to 9,070 s each on 8 vCPUs (AMD EPYC).", "r²SCAN+rVV10 search for the saddle and its two sides, in VASP, with the learned potential PET-MAD choosing the steps, 5 runs (114 atoms): 1,588 to 4,907 s each on 16 vCPUs (AMD EPYC, Intel Xeon).", "r²SCAN+rVV10 relaxation of the products, in VASP, with the learned potential PET-MAD choosing the steps, 5 runs (114 atoms): 287 to 429 s each on 16 vCPUs (AMD EPYC, Intel Xeon).", "single points in r²SCAN+rVV10, then rev-vdW-DF2, then r²SCAN, then PBE0-D3(BJ), in VASP, 18 runs (4 to 114 atoms): 165 to 3,307 s each on 16 vCPUs (AMD EPYC, Intel Xeon).", "r²SCAN+rVV10 vibrations of the reacting atoms, by finite differences, in VASP, 20 runs (110 to 114 atoms): 686 to 3,561 s each on 16 vCPUs (AMD EPYC, Intel Xeon).", "r²SCAN+rVV10 single points with no spin, opposed spins and as a triplet, in VASP, 10 runs (114 atoms): 879 to 3,085 s each on 16 vCPUs (AMD EPYC, Intel Xeon).", "r²SCAN+rVV10 relaxation of the film once the gas is taken out, in VASP, with the learned potential PET-MAD choosing the steps, 5 runs (110 atoms): 245 to 586 s each on 16 vCPUs (AMD EPYC, Intel Xeon).", "r²SCAN+rVV10 relaxation and vibrations of the free gas, in VASP (4 atoms): 650 s on 16 vCPUs (Intel Xeon)."]}